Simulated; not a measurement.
{"formula": "C18H24CdN10O6", "space_group": "P-1", "property": "band gap under pressure", "method": {"name": "r²SCAN+rVV10, from cells of slightly less and more volume with the shape and atoms relaxed, at 0 K", "program": "dft", "known_error": "In our tests of r²SCAN on nine mostly stiff crystals without moments, the gap's dE/d ln V was on average 1.0 eV from the measured one and its dE/dP 7 meV per GPa, though a soft crystal's error per GPa can be many times that."}, "notes": ["Its molecules, chains or layers are only weakly bound to one another, so the modulus, and any slope per GPa, is rough.", "The remaining notes are on the crystal's structure and ground state.", "The gap in r²SCAN+rVV10 is typically 20 to 30% too narrow, by our tests."], "structure": {"cell": {"a": 7.769, "b": 9.169, "c": 9.436, "alpha": 61.1, "beta": 74.18, "gamma": 67.22}, "sites": [["Cd", "1a", 0, 0, 0], ["C", "2i", 0.0084, 0.277, 0.2991], ["C", "2i", 0.0251, 0.197, 0.5917], ["C", "2i", 0.0446, 0.5806, 0.1422], ["C", "2i", 0.199, 0.2417, 0.5639], ["C", "2i", 0.2229, 0.8268, 0.46], ["C", "2i", 0.2296, 0.8789, 0.2975], ["C", "2i", 0.2374, 0.4418, 0.835], ["C", "2i", 0.2407, 0.2718, 0.9231], ["C", "2i", 0.2467, 0.5333, 0.1554], ["O", "2i", 0.3152, 0.7995, 0.7783], ["O", "2i", 0.3312, 0.9106, 0.931], ["O", "2i", 0.4539, 0.1004, 0.2687], ["N", "2i", 0.0563, 0.5347, 0.7938], ["N", "2i", 0.0607, 0.779, 0.5293], ["N", "2i", 0.0652, 0.2588, 0.9369], ["N", "2i", 0.0748, 0.8651, 0.2662], ["N", "2i", 0.3984, 0.8693, 0.8119], ["H", "2i", 0.0428, 0.7828, 0.7499], ["H", "2i", 0.1608, 0.2319, 0.2857], ["H", "2i", 0.1749, 0.3829, 0.495], ["H", "2i", 0.2661, 0.599, 0.2178], ["H", "2i", 0.2436, 0.2028, 0.68], ["H", "2i", 0.3128, 0.1776, 0.4956], ["H", "2i", 0.3201, 0.5793, 0.0333], ["H", "2i", 0.3102, 0.3932, 0.2194], ["H", "2i", 0.3119, 0.8228, 0.5326], ["H", "2i", 0.3339, 0.9271, 0.2022], ["H", "2i", 0.3424, 0.5065, 0.7988], ["H", "2i", 0.3574, 0.1597, 0.9762]], "relaxed_in": "r²SCAN+rVV10", "starting_structure": "a measured one from the Crystallography Open Database"}, "values": {"gap_slope_with_pressure_meV_per_GPa": -112, "gap_slope_with_log_volume_eV": 1.84, "least_direct_gap_slope_with_log_volume_eV": 1.65, "hydrostatic_bulk_modulus_GPa": 16.4}, "ground_state": {"method": "r²SCAN+rVV10", "program": "dft", "energy_above_hull_meV_per_atom": 298, "band_gap_eV": 3.7, "magnetic_order": "none"}, "notes_on_the_results": {"notes": ["With 2% less and more volume (steps of 0.02 in ln V), and the shape and atoms relaxed, the pressure changes by +0.37 and −0.29 GPa, which is a bulk modulus of 16.4 GPa. Each 1% of volume changes a by 0.58%, b by 0.27% and c by 0.09%, and the angles too.", "The r²SCAN+rVV10 gap changes by −37 meV when squeezed and by +36 meV when stretched, so dE/d ln V is 1.84 eV and dE/dP is −111.9 meV per GPa.", "The least direct gap changes by −33 meV when squeezed and by +33 meV when stretched, so its dE/d ln V is 1.65 eV and its dE/dP is −100.4 meV per GPa.", "The remaining notes are on the crystal's structure and ground state.", "Its volume ends 5% smaller than in the measured structure from which it began. The calculation leaves out thermal and zero-point expansion."]}, "run_times": {"this_property": ["r²SCAN+rVV10 relaxation in a fixed cell, 11 runs (59 atoms, 80 k-points): from 24 s (1 step) to 2.4 min (10 steps) on 16 vCPUs (AMD EPYC), summing to 14 min.", "r²SCAN+rVV10 single point with band energies, 3 runs (59 atoms, 3×3×3 k-mesh, bands at 66 k-points): 18 to 24 s each on 16 vCPUs (AMD EPYC), summing to 62 s.", "Together these used 4.1 vCPU-hours."]}}